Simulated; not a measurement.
{"conductor": "TaN (WC type)", "space_group": "P-6m2 (187)", "shape": "a free-standing (10-10) film whose faces are the two unlike sides of one cut, with the upper ending in Ta", "atoms_in_the_bare_cut's_repeat": "Ta5N5", "nominal_thickness_nm_at_r²SCAN's_lattice": 1.27, "series": ["The (10-10) films of TaN (WC type) whose faces are the two unlike sides of one cut, with the upper ending in Ta", "Conductors' bare films of about 1.15 nm in thickness"], "about": "The ballistic conductance counts the channels that are open along the current, with the atoms at rest. It's the most that this perfect periodic structure could pass, with ideal contacts, and isn't a resistivity: a real line conducts far less once it's longer than a mean free path, and roughness can scatter its surface's states most.", "method": "Plane-wave PAW DFT in VASP, in r²SCAN, PBEsol, RPBE and PBEsol+SOC, at 450 eV, with the datasets N and Ta_pv, about 15 Å of vacuum and no dipole correction. The structure is r²SCAN's, and in PBEsol and RPBE it's scaled evenly to that method's own bulk volume, without being relaxed again. PBEsol+SOC adds spin–orbit coupling to PBEsol's converged potential, without further self-consistency. The self-consistent run, which gives the work function, has a Gaussian smearing of 0.06 eV, and k-points that span 60 Å or more. In its fixed potential we took the bands and their slopes at 1225 k-points in r²SCAN, on a mesh that is 2 times as fine near the Fermi level. Our own script then continued each level linearly across its cell of that mesh, found the chemical potential at 300 K, and averaged the number of open channels over the electrons' energies. The bulk's values are calculated likewise, along the same direction. The nominal thickness is that of a layer that holds the conductor's atoms at the bulk's mean volume for an atom. The excess energy is at 0 K, over as much of the bulk crystal as its atoms make. 1 fΩ m² is 10⁻¹⁵ Ω m², and one quantum is 77.5 µS.", "structure_found_by": "It's a flat cut through the crystal. It keeps r²SCAN's bulk lattice along its plane, in the shortest repeat. PBEsol relaxed all its atoms, both as cut and from a shaken start with no symmetry. The shaken one ended no lower, to within 5 meV, so r²SCAN then relaxed the other. Longer repeats and other packings weren't searched, so it needn't be the lowest form, and a real film might reconstruct or break up. r²SCAN's relaxation has 0.1 eV of smearing, and k-points that span 40 Å or more. With those it also tried a start with parallel moments and one with mixed signs. Moments lowered it, but were all under 0.1 μB once it had relaxed again. r²SCAN's final run at that structure had no spin and a conductance along [0001] of 0.356 per fΩ m². Another start ended 6 meV lower, with a largest moment of 0.12 μB and a conductance along [0001] of 0.342 per fΩ m². We then relaxed it once more, from that other start, with the final run's settings, and with each stage taking the last one's density. It then lay 6 meV below the first of those two states. The results are all at this last structure, where the other methods start from its moments, and take a start from larger ones only if it ends over 3 meV lower. Another magnetic order may be lower still.", "tests": "Our sums gave free electrons' exact conductance within 1% in one, two and three dimensions, but they can miscount at a node or a small gap, usually upwards, unless the mesh there is very fine. Several metals' bulk conductances are within about 1% of those that a second code, our DFT code, gave by another method, and CoSi's and CuAl2's within 3%. A finer mesh moved most tested bulks' by at most about 1%. In seven films, of Cu, Ru, Mo, NiAl, MoP, CoSi and NbAs, a cutoff of 600 eV, 5 Å more vacuum, denser k-points or a finer mesh for the bands moved r²SCAN's conductance by at most 1.1%, its excess energy by 0.4% and its work function by 0.03 eV (0.7%). ", "lab_check": "The conductance hasn't been checked against measurements. The work functions missed our check, on 24 clean faces of ten elements, in films of 1.5 nm or more, against Derry, Kern and Worth's recommended values (as arXiv:1902.07811 quotes them). On average r²SCAN's were 0.28 eV (5.9%) off, PBEsol's 0.20 eV (4.2%) and RPBE's 0.41 eV (8.7%), mostly too low, where our mark was 5%. Their changes between faces were 38 to 43% off, against a mark of 35%, though about 89% had the right sign.", "doubts": ["Some of these results are doubtful; see the notes after them."], "results": {"r²SCAN": {"ballistic_conductance_along": {"[0001]": {"in_quanta_of_2e2_over_h_per_nm_of_width": 5.64, "per_area_of_the_cross_section_per_fOhm_m2": 0.343, "the_bulk's_per_fOhm_m2": 0.0236, "over_the_bulk's": 14.6, "quanta_with_the_chemical_potential_shifted_by_eV": {"-0.2": 8.8, "-0.1": 6.7, "+0.1": 4.93, "+0.2": 4.17}, "percent_in_the_up_spin": 40, "conductivity_over_the_bulk's_if_all_states_had_one_lifetime": 14.3}, "[1-210]": {"in_quanta_of_2e2_over_h_per_nm_of_width": 7.68, "per_area_of_the_cross_section_per_fOhm_m2": 0.468, "the_bulk's_per_fOhm_m2": 0.0358, "over_the_bulk's": 13.1, "quanta_with_the_chemical_potential_shifted_by_eV": {"-0.2": 10.0, "-0.1": 8.78, "+0.1": 7.01, "+0.2": 6.64}, "percent_in_the_up_spin": 52, "conductivity_over_the_bulk's_if_all_states_had_one_lifetime": 14.0}}, "density_of_states_at_the_chemical_potential_per_eV_and_atom_of_the_conductor": 0.275, "the_bulk's_density_of_states": 0.0277, "mean_of_the_two_faces'_work_functions_eV": 5.46, "excess_energy_eV_per_atom": 0.321, "excess_energy_per_nominal_surface_J_m2": 3.04, "moments_in_the_atoms'_spheres_muB": {"least": 0.0, "most": 0.12, "sum": 0.16}}, "PBEsol": {"lengths_scaled_by": 0.9952, "ballistic_conductance_along": {"[0001]": {"in_quanta_of_2e2_over_h_per_nm_of_width": 5.99, "per_area_of_the_cross_section_per_fOhm_m2": 0.367, "the_bulk's_per_fOhm_m2": 0.032, "over_the_bulk's": 11.5, "quanta_with_the_chemical_potential_shifted_by_eV": {"-0.2": 8.85, "-0.1": 8.01, "+0.1": 4.98, "+0.2": 4.4}, "conductivity_over_the_bulk's_if_all_states_had_one_lifetime": 9.88}, "[1-210]": {"in_quanta_of_2e2_over_h_per_nm_of_width": 8.53, "per_area_of_the_cross_section_per_fOhm_m2": 0.522, "the_bulk's_per_fOhm_m2": 0.0464, "over_the_bulk's": 11.2, "quanta_with_the_chemical_potential_shifted_by_eV": {"-0.2": 9.47, "-0.1": 9.6, "+0.1": 8.26, "+0.2": 7.37}, "conductivity_over_the_bulk's_if_all_states_had_one_lifetime": 10.7}}, "density_of_states_at_the_chemical_potential_per_eV_and_atom_of_the_conductor": 0.352, "the_bulk's_density_of_states": 0.0345, "mean_of_the_two_faces'_work_functions_eV": 5.41, "excess_energy_eV_per_atom": 0.317, "excess_energy_per_nominal_surface_J_m2": 3.03, "moments_in_the_atoms'_spheres_muB": "none"}, "RPBE": {"lengths_scaled_by": 1.0087, "ballistic_conductance_along": {"[0001]": {"in_quanta_of_2e2_over_h_per_nm_of_width": 5.89, "per_area_of_the_cross_section_per_fOhm_m2": 0.356, "the_bulk's_per_fOhm_m2": 0.028, "over_the_bulk's": 12.7, "quanta_with_the_chemical_potential_shifted_by_eV": {"-0.2": 8.38, "-0.1": 7.39, "+0.1": 4.83, "+0.2": 4.3}, "conductivity_over_the_bulk's_if_all_states_had_one_lifetime": 11.3}, "[1-210]": {"in_quanta_of_2e2_over_h_per_nm_of_width": 8.39, "per_area_of_the_cross_section_per_fOhm_m2": 0.506, "the_bulk's_per_fOhm_m2": 0.0413, "over_the_bulk's": 12.3, "quanta_with_the_chemical_potential_shifted_by_eV": {"-0.2": 8.99, "-0.1": 8.67, "+0.1": 8.12, "+0.2": 7.2}, "conductivity_over_the_bulk's_if_all_states_had_one_lifetime": 11.8}}, "density_of_states_at_the_chemical_potential_per_eV_and_atom_of_the_conductor": 0.369, "the_bulk's_density_of_states": 0.034, "mean_of_the_two_faces'_work_functions_eV": 5.19, "excess_energy_eV_per_atom": 0.269, "excess_energy_per_nominal_surface_J_m2": 2.5, "moments_in_the_atoms'_spheres_muB": "none"}, "PBEsol+SOC": {"lengths_scaled_by": 0.9952, "ballistic_conductance_along": {"[0001]": {"in_quanta_of_2e2_over_h_per_nm_of_width": 5.97, "per_area_of_the_cross_section_per_fOhm_m2": 0.366, "the_bulk's_per_fOhm_m2": 0.0149, "over_the_bulk's": 24.6, "quanta_with_the_chemical_potential_shifted_by_eV": {"-0.2": 8.3, "-0.1": 7.88, "+0.1": 4.93, "+0.2": 4.39}, "conductivity_over_the_bulk's_if_all_states_had_one_lifetime": 18.3}, "[1-210]": {"in_quanta_of_2e2_over_h_per_nm_of_width": 8.32, "per_area_of_the_cross_section_per_fOhm_m2": 0.51, "the_bulk's_per_fOhm_m2": 0.019, "over_the_bulk's": 26.8, "quanta_with_the_chemical_potential_shifted_by_eV": {"-0.2": 9.7, "-0.1": 9.53, "+0.1": 7.31, "+0.2": 6.86}, "conductivity_over_the_bulk's_if_all_states_had_one_lifetime": 27.2}}, "density_of_states_at_the_chemical_potential_per_eV_and_atom_of_the_conductor": 0.366, "the_bulk's_density_of_states": 0.0251}}, "agreement_on_the_conductance_per_area": {"[0001]": {"range_across_methods_as_percent_of_their_mean": 7, "it_is": "above the bulk's in every method"}, "[1-210]": {"range_across_methods_as_percent_of_their_mean": 11, "it_is": "above the bulk's in every method"}}, "inside_the_film": {"about": "In r²SCAN. The shares of the conductance along [0001] weigh each state by its projections on the atoms' spheres, which favour d orbitals.", "layers": 10, "spacings_of_the_top_layers_in_the_bulk_and_here_A": [[0.848, 0.853], [1.696, 1.683], [0.848, 0.855]], "percent_of_the_conductance_by_layer_from_the_top": [["Ta", 51.2], ["N", 4.0], ["Ta", 7.1], ["N", 0.9], ["Ta", 5.5], ["N", 1.1], ["Ta", 11.7], ["N", 1.0], ["Ta", 11.4], ["N", 6.2]]}, "structure_in_r²SCAN": {"repeat_A": [[2.8862, 0.0, 0.0], [0.0, 2.9372, 0.0]], "currents'_directions": {"[0001]": [1.0, 0.0, 0.0], "[1-210]": [0.0, -1.0, 0.0]}, "atoms_A": [["N", 1.443, 1.469, 7.65], ["Ta", 0.0, 0.0, 8.248], ["N", 1.443, 0.0, 10.013], ["Ta", 0.0, 1.469, 10.853], ["N", 1.443, 1.469, 12.567], ["Ta", 0.0, 0.0, 13.409], ["N", 1.443, 0.0, 15.119], ["Ta", 0.0, 1.469, 15.974], ["N", 1.443, 1.469, 17.657], ["Ta", 0.0, 0.0, 18.51]], "their_moments_muB": [0.0, 0.0, 0.0, 0.0, 0.0, 0.02, 0.0, 0.01, 0.01, 0.12]}, "notes_on_the_results": {"doubts": ["It has moments in r²SCAN, unlike the bulk in these runs. r²SCAN tends to overestimate a metal's moments, so they may be too large or spurious.", "The methods differ by over half on the largest moment, which is part of their spread.", "In r²SCAN two starts ended in different states of the spins, and this is the lowest that we found."]}, "run_times": ["r²SCAN relaxation of a bulk crystal, in VASP, 2 runs (2 atoms): 12 to 44 s each on 16 vCPUs (AMD EPYC, Intel Xeon).", "r²SCAN bands of a bulk crystal, in VASP (2 atoms): 494 s on 16 vCPUs (AMD EPYC).", "PBEsol relaxation of a bulk crystal, in VASP, 2 runs (2 atoms): 13 to 15 s each on 16 vCPUs (Intel Xeon).", "PBEsol bands of a bulk crystal, in VASP (2 atoms): 133 s on 16 vCPUs (Intel Xeon).", "RPBE relaxation of a bulk crystal, in VASP, 2 runs (2 atoms): 20 to 30 s each on 16 vCPUs (AMD EPYC).", "RPBE bands of a bulk crystal, in VASP (2 atoms): 160 s on 16 vCPUs (AMD EPYC).", "PBEsol bands with spin–orbit coupling of a bulk crystal, in VASP (2 atoms): 772 s on 16 vCPUs (AMD EPYC).", "PBEsol relaxation of a film, in VASP, 2 runs (10 atoms): 209 to 621 s each on 16 vCPUs (Intel Xeon).", "r²SCAN relaxation of a film, in VASP, 2 runs (10 atoms): 614 to 997 s each on 16 vCPUs (AMD EPYC, Intel Xeon).", "r²SCAN single point of a film, in VASP, 4 runs (10 atoms): 640 to 7,797 s each on 16 vCPUs (AMD EPYC).", "r²SCAN bands of a film, in VASP, 2 runs (10 atoms): 2,640 to 18,022 s each on 16 vCPUs (Intel Xeon).", "r²SCAN single point of a bulk crystal, in VASP (2 atoms): 71 s on 16 vCPUs (Intel Xeon).", "PBEsol bands of a film, in VASP, 2 runs (10 atoms): 1,894 to 2,227 s each on 16 vCPUs (AMD EPYC).", "PBEsol single point of a bulk crystal, in VASP (2 atoms): 18 s on 16 vCPUs (Intel Xeon).", "RPBE bands of a film, in VASP, 2 runs (10 atoms): 1,685 to 3,057 s each on 16 vCPUs (AMD EPYC, Intel Xeon).", "RPBE single point of a bulk crystal, in VASP (2 atoms): 48 s on 16 vCPUs (Intel Xeon).", "PBEsol bands with spin–orbit coupling of a film, in VASP, 2 runs (10 atoms): 1,647 to 1,779 s each on 16 vCPUs (Intel Xeon).", "r²SCAN relaxation and then bands of a film, in VASP (10 atoms): 20,487 s on 16 vCPUs (Intel Xeon).", "PBEsol single point of a film, in VASP (10 atoms): 7,378 s on 16 vCPUs (Intel Xeon).", "RPBE single point of a film, in VASP (10 atoms): 518 s on 16 vCPUs (Intel Xeon)."]}